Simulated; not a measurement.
{"formula": "Sr5Ga4", "space_group": "C2/m", "property": "orbital make-up of the electronic states", "method": {"name": "r²SCAN, with Löwdin's projections of the states", "program": "our DFT code", "known_error": "In our tests on 61 crystals, our DFT code and VASP agreed within 0.05 eV on a centre and 1 point on a share nine times in ten, but another choice of orbitals often changes a share by 10 to 60% of itself, and typically moves a centre by 0.1 eV, or by 0.3 for an early metal's d and 0.7 for a metal's p."}, "notes": ["Our DFT code projects the states on free atoms' orbitals, made orthogonal by Löwdin's method, and our own script averages over energy, so counts and shares are approximate.", "A shell's centre is the mean energy of the middle 80% of its filled states, over all its element's atoms, and its marks are the means around their 10% and 90% points. Its count includes its share of the bonds, so a formally empty shell has one too.", "Energies are from the Fermi level, and states are counted down to −17 eV. A shell may have gaps between its marks, so its centre is a mean and needn't be a level. Weight in a distant band can pull a mark far out, and the centre too.", "Densities of states are of both spins, and are converged to about 5%, except beside narrow peaks and in dips. Those at the Fermi level are averaged over about 0.1 eV, so beside a steep edge they take in its tail.", "The rest of the states lies in shells that aren't named, such as most elements' outer s, or in no orbital, as between the atoms. Most metals' empty p shells aren't projected on, so their neighbours' counts and shares take in part of that weight.", "The empty d shell of Sr is projected on for the shares, and not for the counts.", "The d shell of Sr is wide enough to take in part of the neighbours' states, so its weight at the Fermi level can be too high."], "values": {"filled_shells": {"Ga 4s": {"electrons_per_atom": 1.4, "centre_eV": -5.77, "lower_mark_eV": -7.5, "upper_mark_eV": -2.9}, "Ga 4p": {"electrons_per_atom": 3.0, "centre_eV": -1.3, "lower_mark_eV": -4.3, "upper_mark_eV": -0.2}}, "states_at_the_fermi_level_per_eV_per_atom": 0.59, "mean_states_per_eV_per_atom_in_ranges_from_the_fermi_level": {"−1.5 to 0 eV": 0.74, "−0.3 to 0 eV": 0.89, "0 to 0.3 eV": 0.61, "0 to 1.5 eV": 0.62}, "shares_at_the_fermi_level_percent": {"Ga 4p": 52, "Sr 4d": 41, "Ga 4s": 1, "the rest": 7}, "states_at_the_fermi_level_per_eV_per_atom_of_its_element": {"Sr 4d": 0.43, "Ga 4s": 0.011, "Ga 4p": 0.68}}, "structure": {"cell": {"a": 11.384, "b": 4.965, "c": 11.23, "beta": 112.09}, "sites": [["Sr", "2a", 0, 0, 0], ["Sr", "4i", 0.1102, 0, 0.3991], ["Sr", "4i", 0.2429, 0, 0.8241], ["Ga", "4i", 0.4078, 0, 0.3848], ["Ga", "4i", 0.4503, 0, 0.1782]], "relaxed_in": "r²SCAN", "starting_structure": "a calculated one from the Alexandria database"}, "ground_state": {"method": "r²SCAN", "program": "our DFT code", "energy_above_hull_meV_per_atom": 51, "magnetic_order": "none"}, "notes_on_the_results": {"notes": ["Within 1.5 eV of the Fermi level the density of states, per eV and atom and averaged over about 0.1 eV, is highest (1.01) at −0.25 eV. It stays above half of that from −1.38 to +0.53 eV. Within 1.5 eV of the Fermi level it is lowest (0.37) at +0.65 eV."]}, "run_times": {"this_property": ["Our DFT code, r²SCAN single point with density of states, 2 runs (9 atoms, 8×8×8 k-mesh, 15×15×15 k-mesh for the density of states): 74 s to 1.7 min each on 16 vCPUs (AMD EPYC).", "Of these, the runs added for the analysis of the shells (methods run: r²SCAN) used 20 vCPU-minutes.", "Of these, the runs added for the analysis of the Fermi level (methods run: r²SCAN) used 28 vCPU-minutes.", "A calculation may also rest on runs that weren't added for it."]}}